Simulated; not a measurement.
{"formula": "Sc2Ru2Ga", "space_group": "Immm", "property": "plasma frequency and Fermi velocity", "method": {"name": "r²SCAN", "program": "The DFT code and BoltzTraP2 26.3.1", "known_error": "In our tests on 28 metals, its plasma frequencies missed the measured ones by 13% in the median and were mostly too high, most of all in the magnets Fe and FeSn, at 1.7 and 2.6 times the measured."}, "notes": ["BoltzTraP2 interpolated the bands from 1024 irreducible k-points. The sums over the Fermi surface are at 300 K, without spin–orbit coupling. The plasma frequency is Drude's, unscreened. All electrons are taken to have one mean free path λ, which isn't calculated. Correlations that make electrons heavier are left out."], "values": {"plasma_frequency_eV": 3.9, "rms_fermi_velocity_1e5_m_per_s": 4.24, "resistivity_times_mean_free_path_1e-16_ohm_m2": 14.9, "lowest_plasma_frequency_eV": 3.26, "highest_plasma_frequency_eV": 4.33, "resistivity_times_mean_free_path_along_best_axis_1e-16_ohm_m2": 13.6, "resistivity_times_mean_free_path_along_worst_axis_1e-16_ohm_m2": 18.1}, "structure": {"cell": {"a": 4.108, "b": 5.514, "c": 7.737}, "sites": [["Sc", "4i", 0, 0, 0.2913], ["Ru", "4g", 0, 0.2772, 0], ["Ga", "2b", 0, 0.5, 0.5]], "relaxed_in": "r²SCAN", "starting_structure": "a calculated one from the Alexandria database"}, "ground_state": {"method": "r²SCAN", "program": "dft", "energy_above_hull_meV_per_atom": 86, "magnetic_order": "none"}, "notes_on_the_results": {"notes": ["The plasma frequency is 4.33 eV along b, 4.02 along a and 3.26 along c, with a root mean square of 3.90. On their own k-mesh, these sums have 0.57 states per eV and atom at the Fermi level.", "The resistivity times λ is 13.6 × 10⁻¹⁶ Ω m² along a, 13.8 along b and 18.1 along c, with a harmonic mean of 14.9."]}, "run_times": {"this_property": ["r²SCAN single point with band energies, 4 runs (5 atoms, 576 k-points): from 12 s (bands at 152 k-points) to 23 s (bands at 320 k-points) on 4 vCPUs (AMD EPYC), summing to 72 s.", "r²SCAN single point with band energies (5 atoms, 576 k-points, bands at 1,024 k-points): 9 s on 16 vCPUs (AMD EPYC).", "BoltzTraP2, band interpolation and Boltzmann transport, 3 runs (5 atoms, 6 bands): from 8 s (152 irreducible k-points) to 14 s (1,024 irreducible k-points) on 4 vCPUs (AMD EPYC), summing to 31 s.", "Together these used 9.3 vCPU-minutes."]}}